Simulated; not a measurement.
{"formula": "CaAsO3", "space_group": "P1", "property": "refractive index and optical absorption", "method": {"name": "r²SCAN by independent particles, moved to HSE06's gap, without excitons, local fields, phonons or spin–orbit coupling", "program": "dft", "known_error": "In our tests on 54 crystals with direct gaps over 1.2 eV, it missed the refractive index measured below the gap by 3% on average, while Abbe numbers were about a quarter too high, and absorption near the edge was often only half the measured."}, "notes": ["Local fields, which are strong in a molecule or a molecular ion, would lower the index most along its bonds, and can halve the birefringence.", "Coordinates of k are in the reciprocal axes of the conventional cell.", "The remaining notes are on the crystal's structure and ground state.", "The gap in r²SCAN is typically 20 to 30% too narrow, by our tests."], "caution": "The crystal's structure or ground state is in some doubt; see the notes after the results.", "values": {"refractive_index_at_long_wavelengths": 1.84, "electronic_permittivity": 3.38, "refractive_index_at_589_nm": 1.88, "refractive_index_at_589_nm_by_polarisation": {"at 41° from c": 1.8, "at 53° from a": 1.88, "at 44° from b": 1.95}, "birefringence_at_long_wavelengths": 0.131, "birefringence_at_589_nm": 0.153, "abbe_number": 28, "onset_of_direct_absorption_at_1_per_μm_eV": 4.3, "onset_above_band_gap_eV": 0.04, "onset_of_direct_absorption_at_10_per_μm_eV": 4.39, "direct_absorption_at_589_nm_per_μm": 0, "efficiency_of_an_ideal_solar_cell_0.5_μm_thick_by_direct_absorption_percent": 0.0}, "structure": {"cell": {"a": 5.247, "b": 5.549, "c": 6.166, "alpha": 97.09, "beta": 109.64, "gamma": 115.69}, "sites": [["Ca", "1a", 0, 0, 0], ["Ca", "1a", 0.0055, 0.5271, 0.501], ["As", "1a", 0.5275, 0.3075, 0.8396], ["As", "1a", 0.5893, 0.8176, 0.3485], ["O", "1a", 0.2029, 0.9842, 0.7242], ["O", "1a", 0.2243, 0.7757, 0.2443], ["O", "1a", 0.4936, 0.5537, 0.715], ["O", "1a", 0.5543, 0.4218, 0.126], ["O", "1a", 0.796, 0.0756, 0.2496], ["O", "1a", 0.8177, 0.2798, 0.797]], "relaxed_in": "r²SCAN", "starting_structure": "a calculated one from the Alexandria database"}, "ground_state": {"method": "r²SCAN", "program": "dft", "energy_above_hull_meV_per_atom": 116, "magnetic_order": "none"}, "notes_on_the_results": {"notes": ["Every transition is moved up by 0.92 eV, which makes the least direct gap 4.30 eV, as in HSE06. The band gap in HSE06 is 4.26 eV, and without phonons nothing is absorbed between the two.", "The transition across r²SCAN's least direct gap, at the zone-boundary point k = (0, 0, 0.5), is weak: its Kane energy 2|p|²/m is 0.94 eV, as a mean over polarisations. The first transition at that point whose mean Kane energy is 1 eV or more lies 2.01 eV higher. But absorption is strong just above that gap, so the transition across the least direct gap doesn't describe the edge.", "Some polarisation reaches 1 per μm at 4.30 eV, and at 4.64 eV all of them do, a spread of 0.34 eV. The first polarisation lies at 36° from c and the last at 31° from a, 85° apart.", "Up to 11 eV, the mean ε₂, smoothed by 0.1 eV, has peaks of 1.9 at 4.8 eV, 3.0 at 7.0 eV and 4.1 at 9.9 eV.", "The onsets share the error of HSE06's gap. In our tests on crystals other than halides to which it gave 4 to 6 eV, HSE06 missed 14 measured band gaps by 0.4 eV on average, nearly always too narrow, and 28 edges of absorption by as much, either way.", "The remaining notes are on the crystal's structure and ground state.", "The crystal lies 116 meV per atom above another structure of this formula, one built by analogy with a form of MgGeO₃, in space group P-1."]}, "run_times": {"this_property": ["HSE06 single point with band energies (10 atoms, 48 k-points, bands at 7 k-points): 23 s on 16 vCPUs (Intel Xeon).", "r²SCAN single point with independent-particle optics (10 atoms, 144 k-points, 72-point k-mesh for the optics, 85 bands, k·p interpolation between the k-points): 3.2 min on 4 vCPUs (Intel Xeon).", "r²SCAN single point with independent-particle optics (10 atoms, 144 k-points, 1 k-point for the optics, 27 empty bands): 75 s on 4 vCPUs (Intel Xeon).", "Together these used 24 vCPU-minutes."]}}